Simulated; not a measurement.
{"formula": "Ba2YNbO6", "space_group": "Fm-3m", "property": "effective masses", "method": {"name": "r²SCAN without spin–orbit coupling or phonons, as the bare bands' conductivity masses, averaged over each edge's carriers at 300 K", "program": "The DFT code and BoltzTraP2 26.3.1", "known_error": "In our tests against HSE06 with spin–orbit coupling, r²SCAN's mean masses were 8% off for the electrons of 12 semiconductors and 13% off for the holes of nine, which were mostly too light."}, "notes": ["The distance to the next band is the least at one k-point, among the states within 0.1 eV of the edge.", "The remaining notes are on the crystal's structure and ground state.", "In a wide-gap oxide of Ti, V, Nb, Ta, Mo or W, the gap in r²SCAN is typically 0 to 15% below the measured edge of absorption, by our tests."], "values": {"electron_mass_mₑ": 0.78, "electron_density_of_states_mass_mₑ": 5.3, "effective_density_of_conduction_states_at_300_K_per_cm3": 3.1e+20, "conduction_bottom_at": "Γ", "distance_to_the_next_conduction_band_eV": 0.0, "hole_mass_mₑ": 2.2, "hole_density_of_states_mass_mₑ": 7.2, "effective_density_of_valence_states_at_300_K_per_cm3": 4.8e+20, "valence_top_at": "Γ", "distance_to_the_next_valence_band_eV": 0.0}, "structure": {"cell": {"a": 8.46}, "sites": [["Ba", "8c", 0.25, 0.25, 0.25], ["Y", "4a", 0, 0, 0], ["Nb", "4b", 0.5, 0.5, 0.5], ["O", "24e", 0.2641, 0, 0]], "relaxed_in": "r²SCAN", "starting_structure": "a measured one from the Crystallography Open Database"}, "ground_state": {"method": "r²SCAN", "program": "dft", "energy_above_hull_meV_per_atom": 0, "magnetic_order": "none"}, "notes_on_the_results": {"notes": ["Three bands meet at the conduction bottom.", "Three bands meet at the valence top."]}, "run_times": {"this_property": ["r²SCAN single point with band energies, 4 runs (10 atoms, 4×4×4 k-mesh): from 2 s (bands at 20 k-points) to 5 s (bands at 104 k-points) on 4 vCPUs (AMD EPYC), summing to 13 s.", "r²SCAN single point with band energies, 3 runs (10 atoms, 4×4×4 k-mesh): from 7 s (bands at 236 k-points) to 9 s (bands at 320 k-points) on 16 vCPUs, summing to 24 s.", "BoltzTraP2, band interpolation and Boltzmann transport (10 atoms, 9 bands, 392 irreducible k-points): 13 s on 4 vCPUs (Intel Xeon).", "Together these used 8.1 vCPU-minutes."]}}